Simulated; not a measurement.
{"molecule": "Ni(dmap)2", "what": "How bis(1-dimethylamino-2-propoxo)nickel ionises, takes up an electron and breaks into ions, in the gas", "formula": "C10H24N2NiO2", "ligands": {"dmap": "1-dimethylamino-2-propoxo"}, "about": "Each species is calculated as one molecule in vacuum, in its lowest form found. Molecules are chosen to fill series, and some have never been made.", "series": ["The ions of Ni(dmap)X, in the gas", "The ions of NiX2, in the gas", "The ions of NiH₂₋ₙ(dmap)ₙ, in the gas", "The ions of NiF₂₋ₙ(dmap)ₙ, in the gas", "The ions of Ni(OH)₂₋ₙ(dmap)ₙ, in the gas", "Ions by the loss of X from Ni(dmap)X, in the gas", "Ions by the loss of dmap from Ni(dmap)X, in the gas", "Ions by the loss of X from NiX2, in the gas"], "method": {"program": "PySCF 2.15.1, with density fitting. Our own code converges most of its orbitals, by direct minimisation, moves the atoms, and does some of its sums in a faster order.", "structures": "Relaxed in ωB97X-D3(BJ) and def2-TZVP (def2-SVP on C and H past 12 atoms), with core potentials beyond Kr, and with diffuse s and p functions for an anion. Differences of its forces gave the harmonic vibrations. Hirshfeld's charges and spins rest on spherical, spin-restricted Hartree–Fock atoms in their ground configurations, with fractional fillings.", "search": "A neutral's shapes, conformers and spins were searched with the learned potential OrbMol-v2, and then with DFT. Each ion was relaxed in its likely spins, first in def2-SVP, from the neutral's structure, from forms that the potential proposed and, with up to 8 atoms, from stretched and bent ones. dmap⁺ also started with a hydrogen moved on to the radical's N, O or S. An ion is given in the lowest form that any start reached, even if its bonds changed. Other isomers weren't searched for, and may lie lower.", "energies": "Differences of single points on those structures, with all electrons and scalar relativity (X2C), in x2c-TZVPPall with diffuse s, p and d functions (on H, x2c-TZVPall with a diffuse s). Each electronic state is the lowest found in ωB97X-D3(BJ), and the other methods start from it. Open shells are unrestricted, and so is a singlet where that was found to lower it. The main method is ωB97M-V, whose VV10 term is added after convergence, and B2GP-PLYP is a double hybrid. Each species has the spin that is lowest in ωB97M-V, unless all three other functionals put another lower. PBE0, and r²SCAN more so, tend to spread a hole or an extra electron too widely, which makes such ions too stable. An anion counts only if it holds its electron, in ωB97M-V and at its own structure, since the energy of one that doesn't depends on the basis.", "shared_terms": "Every method's value includes the same spin–orbit shift, from two-component X2C with Boettger's screening, in a split-valence basis, with 30% exact and 70% non-collinear Slater exchange, whose spin part is scaled where a transition metal's spin would otherwise change. In tests that scaling itself lowered a state by up to 0.14 eV (2% of an ionisation energy), and which states had it isn't recorded. The shift can also miss much of a degenerate level's lowering, which matters most in small radicals of heavy metals. Adiabatic values and thresholds are for 0 K, with the same unscaled zero-point energies. Vertical ones have none. An affinity is positive where the anion lies below the neutral.", "neutrals_whose_search_was_refined_in_PBE0-D3(BJ)_in_dft": ["Ni(dmap)2", "Ni(dmap)", "dmap"]}, "checks_against_measurements": ["On 24 measured vertical ionisation energies of transition metals' compounds (d⁰ and d¹⁰ halides and oxides, metallocenes and two carbonyls), ωB97M-V is off by a mean of 0.22 eV (2.3%), which passes the limit of 5% that was set beforehand, as do its trends. It had no case like this one, so this counts as unchecked.", "On 23 measured adiabatic ionisation energies of transition metals' compounds (small oxides, carbonyls, Cp compounds and three monofluorides), ωB97M-V is off by a mean of 0.22 eV (2.9%), which passes the limit of 5% that was set beforehand, as do its trends. It had no case like this one, so this counts as unchecked.", "On 36 measured adiabatic electron affinities of transition metals' compounds (mostly oxides and carbonyls, with only two halides), ωB97M-V is off by a mean of 0.20 eV (9.8%), which passes the limit of 12% that was set beforehand, as do its trends. It had no case like this one, so this counts as unchecked.", "On 14 measured vertical detachment energies (two thirds of them of metal halides' closed-shell anions), ωB97M-V is off by a mean of 0.13 eV (2.7%), but that is too few to judge. It gave no value for 1 more. Its mean signed error is -2.0%, and its largest is 0.22 eV. Its differences between related molecules are 17% off, and 5 of the 5 that are clearly not zero have the right sign. The other methods' mean errors are PBE0-D3(BJ) 11.1% on 14, r²SCAN-D4 15.0% on 14, B2GP-PLYP-D3(BJ) 5.4% on 14, CCSD(T) 1.2% on 14.", "On 16 measured thresholds of dissociative ionisation (of halomethanes, three hydrides and three carbonyls), ωB97M-V is off by a mean of 0.25 eV (2.1%), which passes the limit of 3% that was set beforehand, as do its trends. It had no case like this one, so this counts as unchecked.", "Vertical affinities and the other thresholds have no check of their own."], "check_of_the_search": "120 of these molecules, of up to 25 atoms, were drawn at random and calculated again from other starts, with twice the search. Of 63 main-group ones, 59 kept their ionisation energies and adiabatic affinity within 0.05 eV (about 0.5% of an ionisation energy), and in 1 a value changed by over 0.2 eV or only one search found the ion. Of 57 with a transition metal, 54 kept their ionisation energies and adiabatic affinity within 0.05 eV (about 0.5% of an ionisation energy), and in none a value changed by over 0.2 eV or only one search found the ion.", "check_in_a_second_code": "Psi4 1.11 repeated ωB97M-V's single points for 56 small molecules drawn at random, from its own first guess and with no search for the electronic state. Of 99 adiabatic ionisation energies and affinities, 88 agree within 0.02 eV (about 0.2% of an ionisation energy, or 1% of an affinity), and 9 differ by over 0.1 eV. In 8 of those Psi4's total energies are the higher, as they would be if it stopped in a higher state. The median difference is 0.3 meV. ", "doubts": ["Some of these results are doubtful; see the notes after them."], "ionisation": {"vertical_ionisation_energy": {"eV": {"ωB97M-V": 6.66, "PBE0-D3(BJ)": 6.3, "r²SCAN-D4": 5.86, "B2GP-PLYP-D3(BJ)": 6.62}, "agreement": "They agree on its sign, and span 0.80 eV (12% of ωB97M-V's).", "of_which_eV": {"spin–orbit": 0.0}}, "adiabatic_ionisation_energy": {"eV": {"ωB97M-V": 6.4, "PBE0-D3(BJ)": 6.07, "r²SCAN-D4": 5.67, "B2GP-PLYP-D3(BJ)": 6.24}, "agreement": "They agree on its sign, and span 0.73 eV (11% of ωB97M-V's).", "of_which_eV": {"zero-point": 0.07, "spin–orbit": 0.0}}, "the_ion's_relaxation_from_the_neutral's_structure_in_ωB97M-V_eV": -0.34, "the_orbital_that_is_emptied_in_ωB97M-V": {"percent_on": {"Ni 3d": 73, "O 2p": 23}, "rms_radius_Å": 1.3, "without_that_electron_it_is_a": "doublet"}}, "attachment": {"adiabatic_electron_affinity": {"eV": {"ωB97M-V": 0.16, "PBE0-D3(BJ)": 0.17, "r²SCAN-D4": 0.04, "B2GP-PLYP-D3(BJ)": 0.52}, "agreement": "They leave its sign open, as one is within 0.05 eV of zero, and span 0.48 eV (300% of ωB97M-V's).", "of_which_eV": {"zero-point": 0.21, "spin–orbit": 0.0}}, "anion's_vertical_detachment_energy": {"eV": {"ωB97M-V": 0.58, "PBE0-D3(BJ)": 0.49, "r²SCAN-D4": 0.56, "B2GP-PLYP-D3(BJ)": 1.03}, "agreement": "They agree on its sign, and span 0.54 eV (93% of ωB97M-V's).", "of_which_eV": {"spin–orbit": -0.01}}, "the_extra_electron's_orbital_in_the_relaxed_anion_in_ωB97M-V": {"percent_on": {"Ni 3d": 90, "O 2p": 8}, "rms_radius_Å": 1.0, "without_that_electron_it_is_a": "triplet"}, "notes": ["At the neutral's structure, Ni(dmap)2⁻ isn't bound in these calculations, so no vertical affinity is given."]}, "breaking": {"a_threshold_is": "The least energy that an electron has to bring, for two parts at rest in their lowest forms. An ion can appear later than that, since no barrier or rate of breaking is calculated, and attachment happens only at the molecule's resonances, which aren't calculated either. A negative threshold means that the step gives out energy. To break a bond into neutrals or an ion pair, an electron usually has to excite the molecule first, which can take several eV more than the energy given. Only the breaks that are listed were calculated, and another, such as one within a ligand or the loss of H2 or HX, may need less.", "breaks": [{"parts": [{"species": "Ni(dmap)", "name": "(1-dimethylamino-2-propoxo)nickel", "spins": {"Ni(dmap)": "doublet", "Ni(dmap)⁺": "triplet", "Ni(dmap)⁻": "triplet"}, "in_ωB97M-V_eV": {"adiabatic ionisation energy": 6.43, "adiabatic electron affinity": 0.26}}, {"species": "dmap", "name": "1-dimethylamino-2-propoxyl radical", "spins": {"dmap": "doublet", "dmap⁺": "singlet", "dmap⁻": "singlet"}, "in_ωB97M-V_eV": {"adiabatic ionisation energy, to dmap⁺ (rearranged)": 4.3, "adiabatic electron affinity": 1.8}, "notes": ["dmap⁺ has 1 stretched or broken C–H bond (2.26 Å) and 1 new N–H contact at a bonding distance (1.04 Å).", "In the search's def2-SVP, the lowest form with the neutral's bonds is a triplet 3.4 eV higher, which may not be a minimum."]}], "thresholds": [{"bond dissociation energy at 0 K": "Ni(dmap)2 → Ni(dmap) + dmap", "eV": {"ωB97M-V": 4.51, "PBE0-D3(BJ)": 4.25, "r²SCAN-D4": 4.5, "B2GP-PLYP-D3(BJ)": 5.38}, "agreement": "They agree on its sign, and span 1.13 eV (25% of ωB97M-V's).", "of_which_eV": {"zero-point": -0.2, "spin–orbit": 0.0}}, {"dissociative ionisation": "e⁻ + Ni(dmap)2 → Ni(dmap)⁺ + dmap + 2 e⁻", "eV": {"ωB97M-V": 10.93, "PBE0-D3(BJ)": 10.52, "r²SCAN-D4": 10.66, "B2GP-PLYP-D3(BJ)": 11.19}, "agreement": "They agree on its sign, and span 0.67 eV (6% of ωB97M-V's).", "of_which_eV": {"zero-point": -0.16, "spin–orbit": 0.0}, "dissociation_energy_of_Ni(dmap)2⁺_into_these_in_ωB97M-V_eV": 4.53}, {"dissociative ionisation": "e⁻ + Ni(dmap)2 → Ni(dmap) + dmap⁺ (rearranged) + 2 e⁻", "eV": {"ωB97M-V": 8.81, "PBE0-D3(BJ)": 8.71, "r²SCAN-D4": 9.13, "B2GP-PLYP-D3(BJ)": 9.54}, "agreement": "They agree on its sign, and span 0.83 eV (9% of ωB97M-V's).", "of_which_eV": {"zero-point": -0.08, "spin–orbit": 0.0}, "dissociation_energy_of_Ni(dmap)2⁺_into_these_in_ωB97M-V_eV": 2.4}, {"dissociative attachment": "e⁻ + Ni(dmap)2 → Ni(dmap)⁻ + dmap", "eV": {"ωB97M-V": 4.25, "PBE0-D3(BJ)": 3.86, "r²SCAN-D4": 4.0, "B2GP-PLYP-D3(BJ)": 4.86}, "agreement": "They agree on its sign, and span 1.00 eV (24% of ωB97M-V's).", "of_which_eV": {"zero-point": -0.25, "spin–orbit": 0.0}, "dissociation_energy_of_Ni(dmap)2⁻_into_these_in_ωB97M-V_eV": 4.41}, {"dissociative attachment": "e⁻ + Ni(dmap)2 → Ni(dmap) + dmap⁻", "eV": {"ωB97M-V": 2.71, "PBE0-D3(BJ)": 2.62, "r²SCAN-D4": 2.94, "B2GP-PLYP-D3(BJ)": 3.49}, "agreement": "They agree on its sign, and span 0.87 eV (32% of ωB97M-V's).", "of_which_eV": {"zero-point": -0.25, "spin–orbit": 0.0}, "dissociation_energy_of_Ni(dmap)2⁻_into_these_in_ωB97M-V_eV": 2.87}, {"ion pair": "e⁻ + Ni(dmap)2 → Ni(dmap)⁻ + dmap⁺ (rearranged) + e⁻", "eV": {"ωB97M-V": 8.55, "PBE0-D3(BJ)": 8.32, "r²SCAN-D4": 8.63, "B2GP-PLYP-D3(BJ)": 9.02}, "agreement": "They agree on its sign, and span 0.70 eV (8% of ωB97M-V's).", "of_which_eV": {"zero-point": -0.13, "spin–orbit": 0.0}}]}], "notes": ["In ωB97M-V the lowest dissociative ionisation here is e⁻ + Ni(dmap)2 → Ni(dmap) + dmap⁺ (rearranged) + 2 e⁻, at 8.81 eV. It's the lowest in the other methods too.", "Of the thresholds given, the lowest whose ion keeps its own bonds is e⁻ + Ni(dmap)2 → Ni(dmap)⁺ + dmap + 2 e⁻, at 10.93 eV.", "In ωB97M-V the lowest dissociative attachment here is e⁻ + Ni(dmap)2 → Ni(dmap) + dmap⁻, at 2.71 eV. It's the lowest in the other methods too."]}, "structures": [{"species": "Ni(dmap)2", "spin": "singlet", "spins_relaxed": ["singlet", "triplet"], "electronic_energies_of_other_low_spins_over_this_one_eV": {"triplet": {"ωB97M-V": 0.16, "PBE0-D3(BJ)": 0.05, "r²SCAN-D4": 0.23, "B2GP-PLYP-D3(BJ)": 0.22}}, "in_ωB97X-D3(BJ)": {"parts": [{"part": "Ni", "count": 1, "Hirshfeld_charge_e": 0.16}, {"part": "dmap", "count": 2, "distances_Å": {"Ni–O": 1.841, "Ni–N": 1.946}, "Hirshfeld_charge_e": -0.08}], "angles_degrees": {"N–Ni–N": [178], "N–Ni–O": [89, 91], "O–Ni–O": [179]}, "zero_point_energy_eV": 9.529, "atoms_Å": "Ni 0.000 0.000 0.000; O -1.443 -1.056 -0.439; C -2.527 -0.858 0.415; C -3.460 -2.066 0.403; C -1.970 -0.593 1.812; N -0.871 0.397 1.694; C 0.054 0.311 2.836; C -1.389 1.774 1.587; H -3.126 0.030 0.105; H -3.824 -2.241 -0.620; H -2.914 -2.966 0.729; H -4.332 -1.919 1.063; H -2.727 -0.245 2.540; H -1.527 -1.528 2.187; H 0.459 -0.708 2.897; H 0.883 1.008 2.666; H -0.472 0.552 3.778; H -2.084 1.845 0.741; H -0.540 2.447 1.411; H -1.917 2.062 2.514; O 1.420 1.093 0.419; C 2.203 1.396 -0.694; C 3.610 1.816 -0.275; C 2.230 0.158 -1.588; N 0.842 -0.349 -1.719; C 0.824 -1.778 -2.073; C 0.077 0.413 -2.723; H 1.763 2.238 -1.278; H 4.095 1.001 0.286; H 4.238 2.075 -1.144; H 3.551 2.694 0.385; H 2.674 0.333 -2.586; H 2.815 -0.621 -1.076; H 1.300 -1.938 -3.058; H -0.218 -2.121 -2.086; H 1.371 -2.347 -1.309; H 0.091 1.481 -2.470; H -0.960 0.055 -2.709; H 0.514 0.275 -3.730"}}, {"species": "Ni(dmap)2⁺", "spin": "doublet", "⟨S²⟩_in_ωB97M-V": 0.77, "spins_relaxed": ["doublet", "quartet"], "starts_relaxed": {"by the learned potential": 28, "by DFT": 3}, "in_ωB97X-D3(BJ)": {"parts": [{"part": "Ni", "count": 1, "Hirshfeld_charge_e": 0.36, "Hirshfeld_spin": 0.7}, {"part": "dmap", "count": 2, "distances_Å": {"Ni–O": 1.744, "Ni–N": 1.938}, "Hirshfeld_charge_e": 0.32, "Hirshfeld_spin": 0.15}], "angles_degrees": {"N–Ni–N": [179], "N–Ni–O": [89, 91], "O–Ni–O": [173]}, "zero_point_energy_eV": 9.598, "atoms_Å": "Ni 0.000 0.000 0.000; O -0.249 -0.865 1.493; C -1.598 -1.147 1.854; C -1.739 -1.173 3.367; C -2.451 -0.079 1.191; N -1.924 0.138 -0.187; C -2.365 1.450 -0.713; C -2.351 -0.937 -1.114; H -1.858 -2.145 1.453; H -1.080 -1.943 3.794; H -1.462 -0.198 3.798; H -2.775 -1.407 3.659; H -3.524 -0.329 1.152; H -2.332 0.867 1.739; H -1.998 2.250 -0.056; H -1.955 1.592 -1.718; H -3.466 1.481 -0.744; H -2.029 -1.914 -0.732; H -1.891 -0.760 -2.094; H -3.449 -0.931 -1.212; O 0.241 0.685 -1.585; C 1.583 0.746 -2.060; C 1.759 1.946 -2.975; C 2.472 0.796 -0.829; N 1.924 -0.163 0.174; C 2.416 0.163 1.531; C 2.275 -1.564 -0.160; H 1.784 -0.177 -2.636; H 1.540 2.880 -2.434; H 2.789 1.994 -3.362; H 1.074 1.870 -3.832; H 3.530 0.566 -1.035; H 2.412 1.801 -0.385; H 3.517 0.102 1.545; H 1.990 -0.546 2.248; H 2.106 1.181 1.799; H 1.913 -1.814 -1.166; H 1.801 -2.229 0.572; H 3.368 -1.693 -0.126"}}, {"species": "Ni(dmap)2⁻", "spin": "doublet", "⟨S²⟩_in_ωB97M-V": 0.77, "spins_relaxed": ["doublet", "quartet"], "starts_relaxed": {"by the learned potential": 24, "by DFT": 3}, "in_ωB97X-D3(BJ)": {"parts": [{"part": "Ni", "count": 1, "Hirshfeld_charge_e": 0.01, "Hirshfeld_spin": 0.91}, {"part": "dmap", "count": 2, "distances_Å": {"Ni–O": 2.019, "Ni–N": 2.133}, "Hirshfeld_charge_e": -0.51, "Hirshfeld_spin": 0.05}], "angles_degrees": {"N–Ni–N": [180], "N–Ni–O": [85, 95], "O–Ni–O": [175]}, "zero_point_energy_eV": 9.321, "atoms_Å": "Ni 0.000 0.000 0.000; O -1.639 -1.093 -0.443; C -2.627 -0.905 0.482; C -3.592 -2.102 0.552; C -2.034 -0.660 1.890; N -0.994 0.369 1.851; C -0.047 0.288 2.952; C -1.528 1.719 1.731; H -3.268 -0.009 0.245; H -4.044 -2.264 -0.440; H -3.030 -3.015 0.819; H -4.404 -1.952 1.290; H -2.823 -0.403 2.636; H -1.551 -1.598 2.209; H 0.367 -0.729 3.000; H 0.783 0.981 2.751; H -0.522 0.531 3.931; H -2.197 1.779 0.863; H -0.690 2.413 1.569; H -2.094 2.019 2.643; O 1.558 1.228 0.374; C 2.325 1.411 -0.743; C 3.772 1.802 -0.395; C 2.350 0.133 -1.615; N 0.996 -0.370 -1.850; C 0.946 -1.788 -2.171; C 0.259 0.406 -2.838; H 1.933 2.239 -1.398; H 4.232 1.010 0.221; H 4.397 1.965 -1.295; H 3.766 2.730 0.200; H 2.888 0.297 -2.578; H 2.890 -0.641 -1.046; H 1.409 -2.010 -3.160; H -0.105 -2.112 -2.164; H 1.478 -2.356 -1.394; H 0.260 1.466 -2.553; H -0.783 0.054 -2.853; H 0.706 0.306 -3.854"}}], "notes_on_the_results": {"doubts": ["The double hybrid lies 0.87 eV outside the other functionals' range for Ni(dmap)2 → Ni(dmap) + dmap (and over 0.6 eV for 1 more threshold). Either side may be wrong, as where one determinant describes a species badly.", "In the reference determinant of B2GP-PLYP-D3(BJ), Ni(dmap) is a mixture of spins (⟨S²⟩ is 1.64, against 0.75 for a pure doublet), which makes B2GP-PLYP-D3(BJ) less sure.", "In B2GP-PLYP-D3(BJ), Ni(dmap) slid away from the electronic state that it started in.", "The methods disagree on the spin of Ni(dmap)⁻: the singlet is lower in B2GP-PLYP-D3(BJ), by up to 0.66 eV. The relaxed Ni(dmap)⁻ is taken as the triplet in every method.", "In B2GP-PLYP-D3(BJ), Ni(dmap)⁻ slid away from the electronic state that it started in.", "In the reference determinant of B2GP-PLYP-D3(BJ), Ni(dmap)2⁺ at the neutral's structure is a mixture of spins (⟨S²⟩ is 1.03, against 0.75 for a pure doublet), which makes B2GP-PLYP-D3(BJ) less sure."]}, "run_times": ["ωB97X-D3(BJ) relaxations of a neutral species, with its vibrations, and its single points in four functionals and with spin–orbit coupling, and its ions at that structure, its Hartree–Fock orbitals and its dipole in small fields, in PySCF (39 atoms): 7,356 s on 16 vCPUs (Intel Xeon).", "search over the ions' shapes, conformers and spins, with the learned potential OrbMol-v2, 3 runs (19 to 39 atoms): 93 to 360 s each on 4 vCPUs (AMD EPYC).", "ωB97X-D3(BJ) relaxations of a cation, with its vibrations, and its single points in four functionals and with spin–orbit coupling, in PySCF (39 atoms): 6,889 s on 16 vCPUs (Intel Xeon).", "ωB97X-D3(BJ) relaxations of an anion, with its vibrations, and its single points in four functionals and with spin–orbit coupling, in PySCF (39 atoms): 10,261 s on 16 vCPUs (AMD EPYC).", "ωB97X-D3(BJ) relaxations of a neutral species, with its vibrations, and its single points in four functionals and with spin–orbit coupling, and its ions at that structure, its Hartree–Fock orbitals and its dipole in small fields, in PySCF, 2 runs (19 to 20 atoms): 1,452 to 4,049 s each on 8 vCPUs (AMD EPYC).", "ωB97X-D3(BJ) relaxations of a cation, with its vibrations, and its single points in four functionals and with spin–orbit coupling, in PySCF, 2 runs (19 to 20 atoms): 939 to 2,906 s each on 8 vCPUs (AMD EPYC).", "ωB97X-D3(BJ) relaxations of an anion, with its vibrations, and its single points in four functionals and with spin–orbit coupling, in PySCF, 2 runs (19 to 20 atoms): 737 to 2,988 s each on 8 vCPUs (AMD EPYC)."]}